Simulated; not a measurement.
{"formula": "C9H7NaO7", "space_group": "P-1", "property": "spin–orbit splittings at the band edges", "method": {"name": "r²SCAN with spin–orbit coupling", "program": "dft", "known_error": "In our tests on 11 semiconductors with no atom heavier than tellurium, r²SCAN's split-off energies were typically 5% under the measured ones (in Carrier and Wei, arXiv:cond-mat/0403409), while its gaps are usually too narrow, and its spin splittings have had only one test against measurement (Sakano et al., arXiv:1205.3005)."}, "notes": ["The bands, and so the gap, were made self-consistent with spin–orbit coupling, with no atom moved.", "The crystal has an inversion, which with time reversal keeps every level twofold, so no band's spins are split.", "Coordinates of k are in the reciprocal axes of the conventional cell.", "The remaining notes are on the crystal's structure and ground state.", "The gap in r²SCAN+rVV10 is typically 20 to 30% too narrow, by our tests."], "caution": "The crystal's structure or ground state is in some doubt; see the notes after the results.", "values": {"r²SCAN_gap_without_the_coupling_eV": 3.45, "r²SCAN_gap_with_the_coupling_eV": 3.45, "valence_top_at": "zone-boundary point k = (0.5, 0, 0.5)", "conduction_bottom_at": "near k = (0.17, 0.5, 0)", "valence_spin_splitting_meV": 0, "valence_spin_splitting_coefficient_α_eV_Å": 0, "conduction_spin_splitting_meV": 0, "conduction_spin_splitting_coefficient_α_eV_Å": 0}, "structure": {"cell": {"a": 6.873, "b": 6.876, "c": 10.524, "alpha": 87.86, "beta": 83.17, "gamma": 68.17}, "sites": [["Na", "2i", 0.2163, 0.3234, 0.4123], ["H", "2i", -0.0317, 0.8238, 0.0876], ["H", "2i", 0.0684, 0.3396, 0.1588], ["H", "2i", 0.1146, 0.7573, 0.6942], ["H", "2i", 0.2013, 0.513, 0.6757], ["H", "2i", 0.2403, 0.9853, 0.5739], ["H", "2i", 0.2375, 0.7695, 0.8999], ["H", "2i", 0.3004, 0.2667, 0.8519], ["C", "2i", 0.0244, 0.8289, 0.3367], ["C", "2i", 0.1273, 0.8071, 0.1012], ["C", "2i", 0.1827, 0.8123, 0.2236], ["C", "2i", 0.2773, 0.776, 0.9958], ["C", "2i", 0.3599, 0.2854, 0.1031], ["C", "2i", 0.3899, 0.7861, 0.2409], ["C", "2i", 0.4441, 0.8089, 0.3722], ["C", "2i", 0.4605, 0.2466, 0.865], ["C", "2i", 0.4835, 0.7499, 0.0122], ["O", "2i", 0.0533, 0.693, 0.4185], ["O", "2i", 0.0769, 0.6348, 0.7111], ["O", "2i", 0.1497, 0.0034, 0.6629], ["O", "2i", 0.1688, 0.3104, 0.0771], ["O", "2i", 0.309, 0.9618, 0.4368], ["O", "2i", 0.3872, 0.3154, 0.5921], ["O", "2i", 0.4057, 0.292, 0.2113]], "relaxed_in": "r²SCAN+rVV10", "starting_structure": "a measured one from the Crystallography Open Database"}, "ground_state": {"method": "r²SCAN+rVV10", "program": "dft", "energy_above_hull_meV_per_atom": 132, "magnetic_order": "none"}, "notes_on_the_results": {"notes": ["Without the coupling, neither edge is a threefold level that lies clear of the other bands, so no split-off energy is given.", "The remaining notes are on the crystal's structure and ground state.", "Its volume ends 5% smaller than in the measured structure from which it began."]}, "run_times": {"this_property": ["r²SCAN single point, 2 runs (48 atoms): 10 s (24 k-points) and 19 s (90 k-points) on 16 vCPUs (AMD EPYC).", "r²SCAN single point with band energies, 3 runs (48 atoms, 24 k-points): from 10 s (bands at 15 k-points) to 25 s (bands at 82 k-points) on 16 vCPUs (AMD EPYC), summing to 54 s.", "r²SCAN+SOC single point with band energies (48 atoms, 24 k-points, with a search for the band edges over many further k-points): 30 s on 16 vCPUs (AMD EPYC).", "Together these used 30 vCPU-minutes."]}}